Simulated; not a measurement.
{"formula": "Co3NiAs4", "space_group": "Pm", "property": "orbital make-up of the electronic states", "method": {"name": "r²SCAN, with Löwdin's projections of the states", "program": "our DFT code", "known_error": "In our tests on 61 crystals, our DFT code and VASP agreed within 0.05 eV on a centre and 1 point on a share nine times in ten, but another choice of orbitals often changes a share by 10 to 60% of itself, and typically moves a centre by 0.1 eV, or by 0.3 for an early metal's d and 0.7 for a metal's p."}, "notes": ["Our DFT code projects the states on free atoms' orbitals, made orthogonal by Löwdin's method, and our own script averages over energy, so counts and shares are approximate.", "A shell's centre is the mean energy of the middle 80% of its filled states, over all its element's atoms, and its marks are the means around their 10% and 90% points. Its count includes its share of the bonds, so a formally empty shell has one too.", "Energies are from the Fermi level, and states are counted down to −12 eV, or −17 for As 4s and As 4p. A shell may have gaps between its marks, so its centre is a mean and needn't be a level. Weight in a distant band can pull a mark far out, and the centre too.", "Densities of states are of both spins, and are converged to about 5%, except beside narrow peaks and in dips. Those at the Fermi level are averaged over about 0.1 eV, so beside a steep edge they take in its tail.", "The rest of the states lies in shells that aren't named, such as most elements' outer s, or in no orbital, as between the atoms. Most metals' empty p shells aren't projected on, so their neighbours' counts and shares take in part of that weight.", "The remaining notes are on the crystal's structure and ground state.", "r²SCAN puts the magnetic metals Cr, Fe and Co too low in energy beside many of their compounds, so one that has been made can seem unstable, most of all where that element is among its competing phases.", "r²SCAN can give a metal moments that are too large, or that the real one lacks, and can choose the wrong order."], "caution": "The crystal's structure or ground state is in some doubt; see the notes after the results.", "values": {"filled_shells": {"Co 3d": {"electrons_per_atom": 7.9, "centre_eV": -2.25, "lower_mark_eV": -4.5, "upper_mark_eV": -0.8}, "Ni 3d": {"electrons_per_atom": 8.8, "centre_eV": -2.68, "lower_mark_eV": -4.5, "upper_mark_eV": -1.2}, "As 4s": {"electrons_per_atom": 1.7, "centre_eV": -12.09, "lower_mark_eV": -14.0, "upper_mark_eV": -7.3}, "As 4p": {"electrons_per_atom": 3.6, "centre_eV": -4.74, "lower_mark_eV": -7.7, "upper_mark_eV": -2.0}}, "states_at_the_fermi_level_per_eV_per_atom": 0.37, "mean_states_per_eV_per_atom_in_ranges_from_the_fermi_level": {"−1.5 to 0 eV": 0.82, "−0.3 to 0 eV": 0.34, "0 to 0.3 eV": 0.54, "0 to 1.5 eV": 0.55}, "shares_at_the_fermi_level_percent": {"Co 3d": 50, "As 4p": 29, "Ni 3d": 13, "As 4s": 5, "the rest": 4}, "states_at_the_fermi_level_per_eV_per_atom_of_its_element": {"Co 3d": 0.49, "Ni 3d": 0.37, "As 4s": 0.038, "As 4p": 0.21}}, "structure": {"cell": {"a": 5.153, "b": 3.519, "c": 5.966, "beta": 90.16}, "sites": [["Co", "1a", 0, 0, 0], ["Co", "1a", 0.4999, 0, 0.9277], ["Co", "1b", -0.001, 0.5, 0.4211], ["Ni", "1b", 0.4965, 0.5, 0.498], ["As", "1a", 0.2039, 0, 0.6284], ["As", "1a", 0.7124, 0, 0.2938], ["As", "1b", 0.2856, 0.5, 0.1218], ["As", "1b", 0.7917, 0.5, 0.798]], "relaxed_in": "r²SCAN", "starting_structure": "a guess, made by putting other elements into another crystal's structure, and relaxing or resizing it with learned potentials"}, "ground_state": {"method": "r²SCAN", "program": "our DFT code", "energy_above_hull_meV_per_atom": 37, "magnetic_order": "ferromagnetic", "kind_of_order_is_decided_in_this_method": false}, "notes_on_the_results": {"notes": ["Within 1.5 eV of the Fermi level the density of states, per eV and atom and averaged over about 0.1 eV, is highest (1.39) at the lower end of that range. Within 1.5 eV of the Fermi level it is lowest (0.33) at −0.10 eV.", "The remaining notes are on the crystal's structure and ground state.", "The magnetic order is undecided, since the lowest states are too close to rank with confidence."]}, "run_times": {"this_property": ["Our DFT code, r²SCAN single point with density of states (8 atoms, 420 k-points, 2,717-point k-mesh for the density of states, spin-polarised): 2.5 min on 16 vCPUs (AMD EPYC)."]}}